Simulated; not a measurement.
{"formula": "TlIn3Br4", "space_group": "Cmmm", "property": "electric field gradients and quadrupole couplings", "method": {"name": "r²SCAN+rVV10", "program": "dft", "known_error": "In our tests on 74 crystals, 83 quadrupole couplings of various elements lay typically 10% from the measured ones, and within 25% four times in five, though small ones can be far off."}, "notes": ["The gradients are for atoms at rest. Vzz is the tensor's principal value of largest size. A coupling is the size of eQVzz/h, for the isotope's tabulated quadrupole moment Q (Stone, IAEA, INDC(NDS)-0833, 2021). A site's number counts its element's sites in the structure's order.", "Spin–orbit coupling is left out, which can move the gradients at and beside Tl and In. In our tests it moved some heavy elements' by next to nothing, and Bi's in Bi₂Se₃ by over half.", "We haven't compared a gradient at Tl with measurement, so the known error doesn't cover it.", "The remaining notes are on the crystal's structure and ground state.", "Without spin–orbit coupling, the gap in r²SCAN+rVV10 of a halide of Tl or Pb is typically about 10% too narrow.", "With spin–orbit coupling a gap in r²SCAN+rVV10 is usually too narrow, so it needn't be nearer the real one than the gap without."], "caution": "Some of these results are doubtful; see the notes after them.", "structure": {"cell": {"a": 9.277, "b": 13.128, "c": 4.645}, "sites": [["Tl", "2a", 0, 0, 0], ["In", "2b", 0.5, 0, 0], ["In", "4f", 0.25, 0.25, 0.5], ["Br", "4h", 0.2516, 0, 0.5], ["Br", "4i", 0, 0.2509, 0]], "relaxed_in": "r²SCAN+rVV10", "starting_structure": "a calculated one from the Alexandria database"}, "values": {"sites": {"Tl": {"Vzz_1e21_V_per_m2": -0.117, "asymmetry": 0.32}, "In1": {"Vzz_1e21_V_per_m2": -0.057, "asymmetry": 0.45, "isotope": "115In", "quadrupole_coupling_size_MHz": 1.07, "highest_NQR_line_MHz": 0.175}, "In2": {"Vzz_1e21_V_per_m2": -0.062, "asymmetry": 0.88, "isotope": "115In", "quadrupole_coupling_size_MHz": 1.17, "highest_NQR_line_MHz": 0.182}, "Br1": {"Vzz_1e21_V_per_m2": 0.62, "asymmetry": 0.06, "Vzz_axis": "along b (towards a neighbouring In)", "isotope": "79Br", "quadrupole_coupling_size_MHz": 4.61, "highest_NQR_line_MHz": 2.3}, "Br2": {"Vzz_1e21_V_per_m2": -0.61, "asymmetry": 0.07, "Vzz_axis": "along b (along its bonds to In and Tl)", "isotope": "79Br", "quadrupole_coupling_size_MHz": 4.57, "highest_NQR_line_MHz": 2.29}}}, "ground_state": {"method": "r²SCAN+rVV10", "program": "dft", "energy_above_hull_meV_per_atom": 66, "magnetic_order": "none"}, "notes_on_the_results": {"notes": ["By Löwdin's projections, Br1's p orbital along the axis of Vzz holds 1.78 electrons, and the two across it 1.78 each on average; Br2's p orbital along the axis of Vzz holds 1.78 electrons, and the two across it 1.78 each on average. These counts move charge from anions to cations, so they compare only between sites with like neighbours, and to about 0.03 electron. In our tests an imbalance of under 0.2 electron followed the gradient poorly.", "Where the asymmetry is near 1, Vzz's sign and axis say little."]}, "run_times": {"this_property": ["r²SCAN+rVV10 single point with electric field gradients (8 atoms, 128 k-points): 22 s on 4 vCPUs (Intel Xeon).", "r²SCAN+rVV10 single point (8 atoms, 128 k-points): 28 s on 4 vCPUs (Intel Xeon).", "Together these used 3.3 vCPU-minutes."]}}